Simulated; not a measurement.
{"material": "amorphous Ga₀.₈B₀.₂O₁.₀₉N₀.₂₇ on 4H-SiC", "family": "amorphous insulators on GaN and silicon carbide", "design": {"channel": "4H-SiC", "host": "Ga", "guest": "B", "share": 0.2, "nitrogen": 0.2}, "what": "one periodic stack of amorphous Ga₀.₈B₀.₂O₁.₀₉N₀.₂₇ and 4H-SiC(0001), with two interfaces", "formula": "Ga40B10C120H24N16O63Si120", "method": "Quenched from the melt with the learned potential PET-MAD, and partly relaxed in r²SCAN with the channel's inner planes held. The barriers use this stack's line-up, HSE06 edges for the channel, and dielectric-dependent PBE0 edges for the vibrating glass. The channel is two mirrored halves, whose backs are capped with hydrogen and face each other across a gap.", "check_against_measurements": {"summary": "Barriers for holes were compared with 18 photoemission values from three groups, mostly of simple oxides on GaN. A change of insulator within one group's values was 0.63 eV off, against 1.03 eV for predicting no change, but among the metal oxides alone it was hardly better than predicting no change. Barriers for electrons failed the same check (1.6 eV off, no better than no change), and oxynitrides, the interface's own dipole and the other properties are unchecked.", "properties": {"barrier for holes": {"bar": "missed, with an error in a change of 0.63 eV, where 0.5 was allowed and predicting no change gives 1.03", "least_change_taken_as_resolved": "0.65 eV"}}, "failed": {"barrier for electrons": "an error in a change of 1.63 eV, against a bar of 0.50 and 1.60 for predicting no change"}}, "known_limit": "Against 12 measured cases on GaN and SiC, ten of this method's conduction edges were within about 0.8 eV, as often high as low. MgO's was about 3 eV too low, and that of an oxide of Al and Ti 1.5 eV too high. So a change in the barrier for electrons between insulators was no better than predicting none.", "caveats": ["By our own rule, a cell is partly crystallised if its cations' strongest Bragg peak is over half a perfect crystal's. Glassy ones have 0.15 to 0.4 of it, and some lie between.", "The hybrid's gaps of these glasses can miss those of real films by about 2 eV either way. Silica's is 9.9 eV against a measured 8.9 (Afanas'ev and Stesmans, 2000), and MgO's barriers on GaN are 2.3 eV for holes and 0.1 for electrons, against a measured 1.2 and 2.8 (Supardan and colleagues, 2019)."], "quench_ps": 14.1, "partly_crystallised": false, "strongest_bragg_peak_of_the_cations": 0.213, "barriers_ev": {"electrons": -0.953, "holes": 2.144}, "r2scan_gap_at_one_k_point_ev": 1.649, "largest_force_left_ev_angstrom": 0.107, "structure_from_learned_potential": {"lattice_angstrom": [[9.228, 5.328, 0.0], [-9.228, 5.328, 0.0], [0.0, 0.0, 44.964]], "sites_fractional": [["Si", 0.0012, 0.5029, 0.6093], ["Si", 0.1692, 0.8377, 0.6092], ["Si", 0.001, 0.0048, 0.6123], ["Si", 0.1672, 0.3356, 0.6068], ["Si", 0.3346, 0.6663, 0.6089], ["Si", 0.3311, 0.1701, 0.6095], ["Si", 0.497, 0.5055, 0.6085], ["Si", 0.6671, 0.837, 0.6099], ["Si", 0.5022, 0.006, 0.6103], ["Si", 0.6667, 0.3391, 0.6098], ["Si", 0.8333, 0.6678, 0.6099], ["Si", 0.8341, 0.1737, 0.6095], ["C", 0.1689, 0.6704, 0.5961], ["C", 0.3356, 0.0044, 0.5958], ["C", 0.1646, 0.1659, 0.5953], ["C", 0.3327, 0.5025, 0.5934], ["C", 0.5002, 0.8372, 0.5962], ["C", 0.4982, 0.3373, 0.5962], ["C", 0.6676, 0.6698, 0.5957], ["C", 0.8353, 0.0048, 0.5969], ["C", 0.6666, 0.1707, 0.5958], ["C", 0.8341, 0.5034, 0.5953], ["C", 0.0001, 0.8373, 0.5969], ["C", 0.9997, 0.3364, 0.5947], ["Si", 0.167, 0.6672, 0.5537], ["Si", 0.3339, 0.0008, 0.5537], ["Si", 0.1657, 0.1655, 0.5535], ["Si", 0.3333, 0.5005, 0.5526], ["Si", 0.5, 0.8343, 0.5539], ["Si", 0.4995, 0.3339, 0.5538], ["Si", 0.6671, 0.6672, 0.5537], ["Si", 0.8342, 0.001, 0.5542], ["Si", 0.6665, 0.1672, 0.5537], ["Si", 0.8333, 0.5005, 0.5536], ["Si", 0.9997, 0.8344, 0.5541], ["Si", 0.9994, 0.3336, 0.5532], ["C", 0.1667, 0.5, 0.5396], ["C", 0.3333, 0.8333, 0.5396], ["C", 0.1667, 1.0, 0.5396], ["C", 0.3333, 0.3333, 0.5396], ["C", 0.5, 0.6667, 0.5396], ["C", 0.5, 0.1667, 0.5396], ["C", 0.6667, 0.5, 0.5396], ["C", 0.8333, 0.8333, 0.5396], ["C", 0.6667, 1.0, 0.5396], ["C", 0.8333, 0.3333, 0.5396], ["C", 0.0, 0.6667, 0.5396], ["C", 0.0, 0.1667, 0.5396], ["Si", 0.1667, 0.5, 0.4975], ["Si", 0.3333, 0.8333, 0.4975], ["Si", 0.1667, 1.0, 0.4975], ["Si", 0.3333, 0.3333, 0.4975], ["Si", 0.5, 0.6667, 0.4975], ["Si", 0.5, 0.1667, 0.4975], ["Si", 0.6667, 0.5, 0.4975], ["Si", 0.8333, 0.8333, 0.4975], ["Si", 0.6667, 1.0, 0.4975], ["Si", 0.8333, 0.3333, 0.4975], ["Si", 0.0, 0.6667, 0.4975], ["Si", 0.0, 0.1667, 0.4975], ["C", 0.1667, 0.6667, 0.4834], ["C", 0.3333, 0.0, 0.4834], ["C", 0.1667, 0.1667, 0.4834], ["C", 0.3333, 0.5, 0.4834], ["C", 0.5, 0.8333, 0.4834], ["C", 0.5, 0.3333, 0.4834], ["C", 0.6667, 0.6667, 0.4834], ["C", 0.8333, 0.0, 0.4834], ["C", 0.6667, 0.1667, 0.4834], ["C", 0.8333, 0.5, 0.4834], ["C", 0.0, 0.8333, 0.4834], ["C", 0.0, 0.3333, 0.4834], ["Si", 0.1667, 0.6667, 0.4415], ["Si", 0.3333, 0.0, 0.4415], ["Si", 0.1667, 0.1667, 0.4415], ["Si", 0.3333, 0.5, 0.4415], ["Si", 0.5, 0.8333, 0.4415], ["Si", 0.5, 0.3333, 0.4415], ["Si", 0.6667, 0.6667, 0.4415], ["Si", 0.8333, 0.0, 0.4415], ["Si", 0.6667, 0.1667, 0.4415], ["Si", 0.8333, 0.5, 0.4415], ["Si", 0.0, 0.8333, 0.4415], ["Si", 0.0, 0.3333, 0.4415], ["C", 1.0, 0.5, 0.4276], ["C", 0.1667, 0.8333, 0.4276], ["C", 0.0, 0.0, 0.4276], ["C", 0.1667, 0.3333, 0.4276], ["C", 0.3333, 0.6667, 0.4276], ["C", 0.3333, 0.1667, 0.4276], ["C", 0.5, 0.5, 0.4276], ["C", 0.6667, 0.8333, 0.4276], ["C", 0.5, 1.0, 0.4276], ["C", 0.6667, 0.3333, 0.4276], ["C", 0.8333, 0.6667, 0.4276], ["C", 0.8333, 0.1667, 0.4276], ["Si", 1.0, 0.5, 0.3855], ["Si", 0.1667, 0.8333, 0.3855], ["Si", 0.0, 0.0, 0.3855], ["Si", 0.1667, 0.3333, 0.3855], ["Si", 0.3333, 0.6667, 0.3855], ["Si", 0.3333, 0.1667, 0.3855], ["Si", 0.5, 0.5, 0.3855], ["Si", 0.6667, 0.8333, 0.3855], ["Si", 0.5, 1.0, 0.3855], ["Si", 0.6667, 0.3333, 0.3855], ["Si", 0.8333, 0.6667, 0.3855], ["Si", 0.8333, 0.1667, 0.3855], ["C", 0.1667, 0.6667, 0.3715], ["C", 0.3333, 0.0, 0.3715], ["C", 0.1667, 0.1667, 0.3715], ["C", 0.3333, 0.5, 0.3715], ["C", 0.5, 0.8333, 0.3715], ["C", 0.5, 0.3333, 0.3715], ["C", 0.6667, 0.6667, 0.3715], ["C", 0.8333, 0.0, 0.3715], ["C", 0.6667, 0.1667, 0.3715], ["C", 0.8333, 0.5, 0.3715], ["C", 0.0, 0.8333, 0.3715], ["C", 0.0, 0.3333, 0.3715], ["H", 0.1667, 0.6667, 0.3477], ["H", 0.3333, 0.0, 0.3477], ["H", 0.1667, 0.1667, 0.3477], ["H", 0.3333, 0.5, 0.3477], ["H", 0.5, 0.8333, 0.3477], ["H", 0.5, 0.3333, 0.3477], ["H", 0.6667, 0.6667, 0.3477], ["H", 0.8333, 0.0, 0.3477], ["H", 0.6667, 0.1667, 0.3477], ["H", 0.8333, 0.5, 0.3477], ["H", 0.0, 0.8333, 0.3477], ["H", 0.0, 0.3333, 0.3477], ["Si", 0.9945, 0.4964, 0.997], ["Si", 0.1703, 0.8332, 0.001], ["Si", 0.003, 0.9999, 0.997], ["Si", 0.1726, 0.3423, 0.9979], ["Si", 0.3333, 0.6641, 0.0012], ["Si", 0.3328, 0.1694, 0.9998], ["Si", 0.5057, 0.5041, 0.0022], ["Si", 0.6651, 0.8259, 0.9995], ["Si", 0.5008, 0.0014, 0.9992], ["Si", 0.663, 0.3328, 0.9999], ["Si", 0.8345, 0.6671, 0.0012], ["Si", 0.8301, 0.1597, 0.9987], ["C", 0.1632, 0.6623, 0.0138], ["C", 0.3345, 0.002, 0.0139], ["C", 0.1649, 0.1697, 0.0122], ["C", 0.3365, 0.5006, 0.0147], ["C", 0.5013, 0.8336, 0.0135], ["C", 0.4987, 0.3343, 0.0149], ["C", 0.6694, 0.667, 0.0157], ["C", 0.8335, 0.9951, 0.0124], ["C", 0.6673, 0.1666, 0.0133], ["C", 0.8326, 0.4986, 0.0138], ["C", 0.0036, 0.8356, 0.0135], ["C", 0.9993, 0.3322, 0.0114], ["Si", 0.1652, 0.6653, 0.0557], ["Si", 0.3336, 0.0004, 0.0558], ["Si", 0.1658, 0.1673, 0.055], ["Si", 0.3335, 0.4996, 0.0563], ["Si", 0.5006, 0.8338, 0.0557], ["Si", 0.4997, 0.3335, 0.0563], ["Si", 0.6671, 0.6668, 0.0568], ["Si", 0.8336, 0.999, 0.0551], ["Si", 0.6667, 0.1665, 0.0555], ["Si", 0.8336, 0.4996, 0.0556], ["Si", 0.0009, 0.8344, 0.0557], ["Si", 0.9999, 0.3335, 0.0547], ["C", 0.1667, 0.5, 0.0699], ["C", 0.3333, 0.8333, 0.0699], ["C", 0.1667, 1.0, 0.0699], ["C", 0.3333, 0.3333, 0.0699], ["C", 0.5, 0.6667, 0.0699], ["C", 0.5, 0.1667, 0.0699], ["C", 0.6667, 0.5, 0.0699], ["C", 0.8333, 0.8333, 0.0699], ["C", 0.6667, 1.0, 0.0699], ["C", 0.8333, 0.3333, 0.0699], ["C", 0.0, 0.6667, 0.0699], ["C", 0.0, 0.1667, 0.0699], ["Si", 0.1667, 0.5, 0.112], ["Si", 0.3333, 0.8333, 0.112], ["Si", 0.1667, 1.0, 0.112], ["Si", 0.3333, 0.3333, 0.112], ["Si", 0.5, 0.6667, 0.112], ["Si", 0.5, 0.1667, 0.112], ["Si", 0.6667, 0.5, 0.112], ["Si", 0.8333, 0.8333, 0.112], ["Si", 0.6667, 1.0, 0.112], ["Si", 0.8333, 0.3333, 0.112], ["Si", 0.0, 0.6667, 0.112], ["Si", 0.0, 0.1667, 0.112], ["C", 0.1667, 0.6667, 0.126], ["C", 0.3333, 0.0, 0.126], ["C", 0.1667, 0.1667, 0.126], ["C", 0.3333, 0.5, 0.126], ["C", 0.5, 0.8333, 0.126], ["C", 0.5, 0.3333, 0.126], ["C", 0.6667, 0.6667, 0.126], ["C", 0.8333, 0.0, 0.126], ["C", 0.6667, 0.1667, 0.126], ["C", 0.8333, 0.5, 0.126], ["C", 0.0, 0.8333, 0.126], ["C", 0.0, 0.3333, 0.126], ["Si", 0.1667, 0.6667, 0.168], ["Si", 0.3333, 0.0, 0.168], ["Si", 0.1667, 0.1667, 0.168], ["Si", 0.3333, 0.5, 0.168], ["Si", 0.5, 0.8333, 0.168], ["Si", 0.5, 0.3333, 0.168], ["Si", 0.6667, 0.6667, 0.168], ["Si", 0.8333, 0.0, 0.168], ["Si", 0.6667, 0.1667, 0.168], ["Si", 0.8333, 0.5, 0.168], ["Si", 0.0, 0.8333, 0.168], ["Si", 0.0, 0.3333, 0.168], ["C", 1.0, 0.5, 0.1819], ["C", 0.1667, 0.8333, 0.1819], ["C", 0.0, 0.0, 0.1819], ["C", 0.1667, 0.3333, 0.1819], ["C", 0.3333, 0.6667, 0.1819], ["C", 0.3333, 0.1667, 0.1819], ["C", 0.5, 0.5, 0.1819], ["C", 0.6667, 0.8333, 0.1819], ["C", 0.5, 1.0, 0.1819], ["C", 0.6667, 0.3333, 0.1819], ["C", 0.8333, 0.6667, 0.1819], ["C", 0.8333, 0.1667, 0.1819], ["Si", 1.0, 0.5, 0.224], ["Si", 0.1667, 0.8333, 0.224], ["Si", 0.0, 0.0, 0.224], ["Si", 0.1667, 0.3333, 0.224], ["Si", 0.3333, 0.6667, 0.224], ["Si", 0.3333, 0.1667, 0.224], ["Si", 0.5, 0.5, 0.224], ["Si", 0.6667, 0.8333, 0.224], ["Si", 0.5, 1.0, 0.224], ["Si", 0.6667, 0.3333, 0.224], ["Si", 0.8333, 0.6667, 0.224], ["Si", 0.8333, 0.1667, 0.224], ["C", 0.1667, 0.6667, 0.238], ["C", 0.3333, 0.0, 0.238], ["C", 0.1667, 0.1667, 0.238], ["C", 0.3333, 0.5, 0.238], ["C", 0.5, 0.8333, 0.238], ["C", 0.5, 0.3333, 0.238], ["C", 0.6667, 0.6667, 0.238], ["C", 0.8333, 0.0, 0.238], ["C", 0.6667, 0.1667, 0.238], ["C", 0.8333, 0.5, 0.238], ["C", 0.0, 0.8333, 0.238], ["C", 0.0, 0.3333, 0.238], ["H", 0.1667, 0.6667, 0.2618], ["H", 0.3333, 0.0, 0.2618], ["H", 0.1667, 0.1667, 0.2618], ["H", 0.3333, 0.5, 0.2618], ["H", 0.5, 0.8333, 0.2618], ["H", 0.5, 0.3333, 0.2618], ["H", 0.6667, 0.6667, 0.2618], ["H", 0.8333, 0.0, 0.2618], ["H", 0.6667, 0.1667, 0.2618], ["H", 0.8333, 0.5, 0.2618], ["H", 0.0, 0.8333, 0.2618], ["H", 0.0, 0.3333, 0.2618], ["Ga", 0.1868, 0.0609, 0.7288], ["O", 0.6226, 0.4874, 0.6989], ["B", 0.3676, 0.6737, 0.9005], ["N", 0.4315, 0.7438, 0.7822], ["Ga", 0.7796, 0.9517, 0.7317], ["Ga", 0.0791, 0.4849, 0.7775], ["O", 0.1832, 0.9428, 0.6969], ["Ga", 0.4171, 0.3267, 0.8291], ["N", 0.8054, 0.3516, 0.6928], ["O", 0.4891, 0.9911, 0.9631], ["O", 0.8863, 0.6734, 0.851], ["Ga", 0.436, 0.1212, 0.7845], ["N", 0.3911, 0.1525, 0.7444], ["O", 0.0075, 0.0028, 0.9602], ["O", 0.0392, 0.2949, 0.8608], ["Ga", 0.3106, 0.7616, 0.8127], ["O", 0.1376, 0.5863, 0.8134], ["N", 0.0987, 0.3458, 0.6959], ["O", 0.0432, 0.8702, 0.803], ["O", 0.5265, 0.0942, 0.8721], ["O", 0.7914, 0.3814, 0.9179], ["N", 0.0021, 0.0065, 0.6535], ["Ga", 0.6444, 0.1409, 0.8357], ["O", 0.9993, 0.0742, 0.9043], ["Ga", 0.6097, 0.8942, 0.8038], ["O", 0.4764, 0.6815, 0.8823], ["O", 0.5076, 0.0059, 0.7371], ["O", 0.472, 0.8511, 0.8387], ["Ga", 0.0929, 0.7216, 0.7248], ["O", 0.2823, 0.2399, 0.7042], ["B", 0.2612, 0.5214, 0.9475], ["Ga", 0.7447, 0.4845, 0.8413], ["Ga", 0.7239, 0.2325, 0.8912], ["O", 0.6666, 0.3453, 0.6456], ["O", 0.4906, 0.1327, 0.696], ["O", 0.5006, 0.5117, 0.7447], ["Ga", 0.533, 0.534, 0.8912], ["O", 0.5302, 0.5222, 0.9644], ["O", 0.0617, 0.5501, 0.8719], ["Ga", 0.5622, 0.9005, 0.8787], ["O", 0.8778, 0.2478, 0.7464], ["O", 0.2959, 0.149, 0.8088], ["O", 0.9988, 0.5533, 0.7491], ["O", 0.4373, 0.509, 0.811], ["B", 0.5676, 0.593, 0.8266], ["Ga", 0.076, 0.9723, 0.9237], ["O", 0.0174, 0.0743, 0.7351], ["N", 0.9769, 0.499, 0.9581], ["O", 0.6568, 0.7886, 0.9633], ["O", 0.4179, 0.5836, 0.69], ["O", 0.1065, 0.8651, 0.7518], ["O", 0.9775, 0.982, 0.8452], ["O", 0.8337, 0.6745, 0.9651], ["O", 0.1769, 0.8515, 0.6459], ["N", 0.3793, 0.8192, 0.9044], ["B", 0.3425, 0.2175, 0.8919], ["O", 0.0035, 0.5032, 0.6451], ["O", 0.1709, 0.3379, 0.6424], ["O", 0.9664, 0.3139, 0.9222], ["N", 0.327, 0.6544, 0.9635], ["Ga", 0.347, 0.8249, 0.9469], ["N", 0.4456, 0.3445, 0.9062], ["O", 0.2977, 0.2101, 0.8621], ["B", 0.6773, 0.4173, 0.7842], ["Ga", 0.2444, 0.5256, 0.7121], ["Ga", 0.9046, 0.089, 0.8656], ["Ga", 0.0105, 0.8286, 0.6703], ["Ga", 0.7748, 0.4988, 0.6744], ["O", 0.2656, 0.7123, 0.7194], ["O", 0.3345, 0.1842, 0.964], ["Ga", 0.4923, 0.3297, 0.9454], ["Ga", 0.8729, 0.8029, 0.8256], ["Ga", 0.8762, 0.1025, 0.9291], ["O", 0.5019, 0.0237, 0.6476], ["O", 0.9586, 0.669, 0.6952], ["N", 0.5765, 0.5019, 0.8502], ["N", 0.745, 0.0588, 0.8941], ["O", 0.3145, 0.1622, 0.6463], ["N", 0.0435, 0.7895, 0.912], ["O", 0.7582, 0.0513, 0.6968], ["O", 0.7555, 0.0413, 0.8338], ["N", 0.2726, 0.5358, 0.9147], ["O", 0.5841, 0.7926, 0.7295], ["Ga", 0.8117, 0.9496, 0.6709], ["O", 0.6638, 0.8385, 0.6458], ["Ga", 0.7893, 0.1639, 0.7823], ["Ga", 0.3352, 0.957, 0.8862], ["O", 0.6726, 0.7333, 0.8188], ["Ga", 0.0421, 0.7146, 0.8755], ["B", 0.1352, 0.8694, 0.782], ["O", 0.2709, 0.8934, 0.7905], ["Ga", 0.3954, 0.5512, 0.7724], ["N", 0.5909, 0.0871, 0.7964], ["B", 0.4623, 0.0917, 0.7259], ["Ga", 0.6076, 0.6487, 0.7113], ["Ga", 0.4352, 0.8155, 0.7435], ["B", 0.6283, 0.6603, 0.9493], ["O", 0.8122, 0.1379, 0.9631], ["O", 0.8323, 0.1848, 0.6465], ["O", 0.9417, 0.3291, 0.8007], ["O", 0.5477, 0.3247, 0.7989], ["Ga", 0.8356, 0.3912, 0.7331], ["O", 0.3466, 0.6499, 0.6453], ["O", 0.6418, 0.3295, 0.9644], ["Ga", 0.0564, 0.2627, 0.7345], ["N", 0.775, 0.33, 0.8518], ["Ga", 0.9847, 0.6731, 0.9453], ["Ga", 0.1694, 0.2156, 0.6707], ["Ga", 0.1051, 0.4207, 0.8937], ["B", 0.416, 0.5864, 0.6591], ["Ga", 0.1683, 0.0253, 0.8371], ["O", 0.1979, 0.3854, 0.9615], ["O", 0.6856, 0.379, 0.7554], ["Ga", 0.9648, 0.3569, 0.6712], ["O", 0.2798, 0.0783, 0.9058], ["N", 0.2062, 0.4443, 0.7543], ["Ga", 0.4703, 0.345, 0.7237], ["O", 0.1749, 0.8246, 0.964], ["O", 0.7814, 0.5282, 0.8002], ["O", 0.4843, 0.5237, 0.6446], ["O", 0.8408, 0.668, 0.6469], ["O", 0.8002, 0.8211, 0.7025], ["B", 0.9036, 0.3928, 0.9349], ["Ga", 0.6703, 0.1568, 0.6771], ["Ga", 0.9817, 0.4131, 0.839], ["O", 0.653, 0.6541, 0.9202], ["O", 0.2024, 0.883, 0.855], ["O", 0.7661, 0.9801, 0.7733], ["Ga", 0.335, 0.0208, 0.6673]]}, "structure_after_r2scan": {"lattice_angstrom": [[9.228, 5.328, 0.0], [-9.228, 5.328, 0.0], [0.0, 0.0, 44.964]], "sites_fractional": [["Si", 0.0009, 0.5007, 0.6094], ["Si", 0.1691, 0.8351, 0.6091], ["Si", 0.0005, 0.0018, 0.6123], ["Si", 0.1671, 0.3338, 0.6071], ["Si", 0.3346, 0.6642, 0.6091], ["Si", 0.3313, 0.1682, 0.6096], ["Si", 0.4973, 0.5037, 0.6085], ["Si", 0.6667, 0.8349, 0.61], ["Si", 0.502, 0.0038, 0.6101], ["Si", 0.6665, 0.3369, 0.6098], ["Si", 0.833, 0.6652, 0.6099], ["Si", 0.8335, 0.1712, 0.6095], ["C", 0.1688, 0.6681, 0.5962], ["C", 0.3352, 0.0026, 0.5959], ["C", 0.1648, 0.1644, 0.5955], ["C", 0.3323, 0.5004, 0.5937], ["C", 0.4999, 0.8352, 0.5963], ["C", 0.4982, 0.3355, 0.5963], ["C", 0.6678, 0.6682, 0.5959], ["C", 0.8349, 0.0028, 0.597], ["C", 0.6666, 0.1689, 0.5958], ["C", 0.834, 0.5013, 0.5954], ["C", 1.0, 0.8348, 0.597], ["C", 0.9997, 0.3343, 0.5949], ["Si", 0.1671, 0.6668, 0.5537], ["Si", 0.334, 0.0006, 0.5536], ["Si", 0.1657, 0.1653, 0.5535], ["Si", 0.3332, 0.5002, 0.5527], ["Si", 0.4999, 0.8338, 0.5539], ["Si", 0.4994, 0.3337, 0.5538], ["Si", 0.667, 0.6668, 0.5537], ["Si", 0.8342, 0.0007, 0.5541], ["Si", 0.6666, 0.1669, 0.5537], ["Si", 0.8333, 0.5002, 0.5536], ["Si", 0.9997, 0.8339, 0.5541], ["Si", 0.9994, 0.3334, 0.5533], ["C", 0.1667, 0.5, 0.5396], ["C", 0.3333, 0.8333, 0.5396], ["C", 0.1667, 1.0, 0.5396], ["C", 0.3333, 0.3333, 0.5396], ["C", 0.5, 0.6667, 0.5396], ["C", 0.5, 0.1667, 0.5396], ["C", 0.6667, 0.5, 0.5396], ["C", 0.8333, 0.8333, 0.5396], ["C", 0.6667, 1.0, 0.5396], ["C", 0.8333, 0.3333, 0.5396], ["C", 0.0, 0.6667, 0.5396], ["C", 0.0, 0.1667, 0.5396], ["Si", 0.1667, 0.5, 0.4975], ["Si", 0.3333, 0.8333, 0.4975], ["Si", 0.1667, 1.0, 0.4975], ["Si", 0.3333, 0.3333, 0.4975], ["Si", 0.5, 0.6667, 0.4975], ["Si", 0.5, 0.1667, 0.4975], ["Si", 0.6667, 0.5, 0.4975], ["Si", 0.8333, 0.8333, 0.4975], ["Si", 0.6667, 1.0, 0.4975], ["Si", 0.8333, 0.3333, 0.4975], ["Si", 0.0, 0.6667, 0.4975], ["Si", 0.0, 0.1667, 0.4975], ["C", 0.1667, 0.6667, 0.4834], ["C", 0.3333, 0.0, 0.4834], ["C", 0.1667, 0.1667, 0.4834], ["C", 0.3333, 0.5, 0.4834], ["C", 0.5, 0.8333, 0.4834], ["C", 0.5, 0.3333, 0.4834], ["C", 0.6667, 0.6667, 0.4834], ["C", 0.8333, 0.0, 0.4834], ["C", 0.6667, 0.1667, 0.4834], ["C", 0.8333, 0.5, 0.4834], ["C", 0.0, 0.8333, 0.4834], ["C", 0.0, 0.3333, 0.4834], ["Si", 0.1667, 0.6667, 0.4415], ["Si", 0.3333, 0.0, 0.4415], ["Si", 0.1667, 0.1667, 0.4415], ["Si", 0.3333, 0.5, 0.4415], ["Si", 0.5, 0.8333, 0.4415], ["Si", 0.5, 0.3333, 0.4415], ["Si", 0.6667, 0.6667, 0.4415], ["Si", 0.8333, 0.0, 0.4415], ["Si", 0.6667, 0.1667, 0.4415], ["Si", 0.8333, 0.5, 0.4415], ["Si", 0.0, 0.8333, 0.4415], ["Si", 0.0, 0.3333, 0.4415], ["C", 1.0, 0.5, 0.4276], ["C", 0.1667, 0.8333, 0.4276], ["C", 0.0, 0.0, 0.4276], ["C", 0.1667, 0.3333, 0.4276], ["C", 0.3333, 0.6667, 0.4276], ["C", 0.3333, 0.1667, 0.4276], ["C", 0.5, 0.5, 0.4276], ["C", 0.6667, 0.8333, 0.4276], ["C", 0.5, 1.0, 0.4276], ["C", 0.6667, 0.3333, 0.4276], ["C", 0.8333, 0.6667, 0.4276], ["C", 0.8333, 0.1667, 0.4276], ["Si", 1.0, 0.5, 0.3855], ["Si", 0.1667, 0.8333, 0.3855], ["Si", 0.0, 0.0, 0.3855], ["Si", 0.1667, 0.3333, 0.3855], ["Si", 0.3333, 0.6667, 0.3855], ["Si", 0.3333, 0.1667, 0.3855], ["Si", 0.5, 0.5, 0.3855], ["Si", 0.6667, 0.8333, 0.3855], ["Si", 0.5, 1.0, 0.3855], ["Si", 0.6667, 0.3333, 0.3855], ["Si", 0.8333, 0.6667, 0.3855], ["Si", 0.8333, 0.1667, 0.3855], ["C", 0.1667, 0.6667, 0.3715], ["C", 0.3333, 0.0, 0.3715], ["C", 0.1667, 0.1667, 0.3715], ["C", 0.3333, 0.5, 0.3715], ["C", 0.5, 0.8333, 0.3715], ["C", 0.5, 0.3333, 0.3715], ["C", 0.6667, 0.6667, 0.3715], ["C", 0.8333, 0.0, 0.3715], ["C", 0.6667, 0.1667, 0.3715], ["C", 0.8333, 0.5, 0.3715], ["C", 0.0, 0.8333, 0.3715], ["C", 0.0, 0.3333, 0.3715], ["H", 0.1667, 0.6667, 0.3477], ["H", 0.3333, 0.0, 0.3477], ["H", 0.1667, 0.1667, 0.3477], ["H", 0.3333, 0.5, 0.3477], ["H", 0.5, 0.8333, 0.3477], ["H", 0.5, 0.3333, 0.3477], ["H", 0.6667, 0.6667, 0.3477], ["H", 0.8333, 0.0, 0.3477], ["H", 0.6667, 0.1667, 0.3477], ["H", 0.8333, 0.5, 0.3477], ["H", 0.0, 0.8333, 0.3477], ["H", 0.0, 0.3333, 0.3477], ["Si", 0.994, 0.4949, 0.9973], ["Si", 0.1695, 0.8323, 0.0012], ["Si", 0.0017, 0.999, 0.9974], ["Si", 0.1718, 0.3407, 0.9983], ["Si", 0.3323, 0.6628, 0.0014], ["Si", 0.3319, 0.1679, 0.0], ["Si", 0.5047, 0.5027, 0.0024], ["Si", 0.6642, 0.8247, 0.9997], ["Si", 0.5002, 0.0001, 0.9994], ["Si", 0.6625, 0.3313, 0.0], ["Si", 0.8339, 0.666, 0.0014], ["Si", 0.8296, 0.159, 0.999], ["C", 0.163, 0.6618, 0.0138], ["C", 0.3339, 0.001, 0.0139], ["C", 0.1643, 0.1684, 0.0123], ["C", 0.3361, 0.4995, 0.0148], ["C", 0.5008, 0.8325, 0.0135], ["C", 0.4982, 0.333, 0.0148], ["C", 0.6688, 0.6659, 0.0157], ["C", 0.8326, 0.9941, 0.0124], ["C", 0.6668, 0.1656, 0.0133], ["C", 0.832, 0.4974, 0.0138], ["C", 0.003, 0.835, 0.0135], ["C", 0.9989, 0.3308, 0.0116], ["Si", 0.165, 0.6651, 0.0558], ["Si", 0.3335, 0.0003, 0.0559], ["Si", 0.1657, 0.1671, 0.0551], ["Si", 0.3336, 0.4994, 0.0564], ["Si", 0.5005, 0.8335, 0.0557], ["Si", 0.4996, 0.3333, 0.0563], ["Si", 0.6671, 0.6666, 0.0568], ["Si", 0.8333, 0.9986, 0.0552], ["Si", 0.6666, 0.1664, 0.0555], ["Si", 0.8333, 0.4993, 0.0557], ["Si", 0.0008, 0.8342, 0.0557], ["Si", 0.9997, 0.3331, 0.0549], ["C", 0.1667, 0.5, 0.0699], ["C", 0.3333, 0.8333, 0.0699], ["C", 0.1667, 1.0, 0.0699], ["C", 0.3333, 0.3333, 0.0699], ["C", 0.5, 0.6667, 0.0699], ["C", 0.5, 0.1667, 0.0699], ["C", 0.6667, 0.5, 0.0699], ["C", 0.8333, 0.8333, 0.0699], ["C", 0.6667, 1.0, 0.0699], ["C", 0.8333, 0.3333, 0.0699], ["C", 0.0, 0.6667, 0.0699], ["C", 0.0, 0.1667, 0.0699], ["Si", 0.1667, 0.5, 0.112], ["Si", 0.3333, 0.8333, 0.112], ["Si", 0.1667, 1.0, 0.112], ["Si", 0.3333, 0.3333, 0.112], ["Si", 0.5, 0.6667, 0.112], ["Si", 0.5, 0.1667, 0.112], ["Si", 0.6667, 0.5, 0.112], ["Si", 0.8333, 0.8333, 0.112], ["Si", 0.6667, 1.0, 0.112], ["Si", 0.8333, 0.3333, 0.112], ["Si", 0.0, 0.6667, 0.112], ["Si", 0.0, 0.1667, 0.112], ["C", 0.1667, 0.6667, 0.126], ["C", 0.3333, 0.0, 0.126], ["C", 0.1667, 0.1667, 0.126], ["C", 0.3333, 0.5, 0.126], ["C", 0.5, 0.8333, 0.126], ["C", 0.5, 0.3333, 0.126], ["C", 0.6667, 0.6667, 0.126], ["C", 0.8333, 0.0, 0.126], ["C", 0.6667, 0.1667, 0.126], ["C", 0.8333, 0.5, 0.126], ["C", 0.0, 0.8333, 0.126], ["C", 0.0, 0.3333, 0.126], ["Si", 0.1667, 0.6667, 0.168], ["Si", 0.3333, 0.0, 0.168], ["Si", 0.1667, 0.1667, 0.168], ["Si", 0.3333, 0.5, 0.168], ["Si", 0.5, 0.8333, 0.168], ["Si", 0.5, 0.3333, 0.168], ["Si", 0.6667, 0.6667, 0.168], ["Si", 0.8333, 0.0, 0.168], ["Si", 0.6667, 0.1667, 0.168], ["Si", 0.8333, 0.5, 0.168], ["Si", 0.0, 0.8333, 0.168], ["Si", 0.0, 0.3333, 0.168], ["C", 1.0, 0.5, 0.1819], ["C", 0.1667, 0.8333, 0.1819], ["C", 0.0, 0.0, 0.1819], ["C", 0.1667, 0.3333, 0.1819], ["C", 0.3333, 0.6667, 0.1819], ["C", 0.3333, 0.1667, 0.1819], ["C", 0.5, 0.5, 0.1819], ["C", 0.6667, 0.8333, 0.1819], ["C", 0.5, 1.0, 0.1819], ["C", 0.6667, 0.3333, 0.1819], ["C", 0.8333, 0.6667, 0.1819], ["C", 0.8333, 0.1667, 0.1819], ["Si", 1.0, 0.5, 0.224], ["Si", 0.1667, 0.8333, 0.224], ["Si", 0.0, 0.0, 0.224], ["Si", 0.1667, 0.3333, 0.224], ["Si", 0.3333, 0.6667, 0.224], ["Si", 0.3333, 0.1667, 0.224], ["Si", 0.5, 0.5, 0.224], ["Si", 0.6667, 0.8333, 0.224], ["Si", 0.5, 1.0, 0.224], ["Si", 0.6667, 0.3333, 0.224], ["Si", 0.8333, 0.6667, 0.224], ["Si", 0.8333, 0.1667, 0.224], ["C", 0.1667, 0.6667, 0.238], ["C", 0.3333, 0.0, 0.238], ["C", 0.1667, 0.1667, 0.238], ["C", 0.3333, 0.5, 0.238], ["C", 0.5, 0.8333, 0.238], ["C", 0.5, 0.3333, 0.238], ["C", 0.6667, 0.6667, 0.238], ["C", 0.8333, 0.0, 0.238], ["C", 0.6667, 0.1667, 0.238], ["C", 0.8333, 0.5, 0.238], ["C", 0.0, 0.8333, 0.238], ["C", 0.0, 0.3333, 0.238], ["H", 0.1667, 0.6667, 0.2618], ["H", 0.3333, 0.0, 0.2618], ["H", 0.1667, 0.1667, 0.2618], ["H", 0.3333, 0.5, 0.2618], ["H", 0.5, 0.8333, 0.2618], ["H", 0.5, 0.3333, 0.2618], ["H", 0.6667, 0.6667, 0.2618], ["H", 0.8333, 0.0, 0.2618], ["H", 0.6667, 0.1667, 0.2618], ["H", 0.8333, 0.5, 0.2618], ["H", 0.0, 0.8333, 0.2618], ["H", 0.0, 0.3333, 0.2618], ["Ga", 0.1853, 0.0528, 0.7287], ["O", 0.6232, 0.4794, 0.6994], ["B", 0.3681, 0.6702, 0.9009], ["N", 0.4295, 0.7336, 0.7827], ["Ga", 0.7767, 0.9421, 0.7319], ["Ga", 0.0743, 0.473, 0.7775], ["O", 0.1842, 0.9357, 0.6971], ["Ga", 0.4187, 0.3189, 0.8295], ["N", 0.8052, 0.3449, 0.6926], ["O", 0.4882, 0.9893, 0.9632], ["O", 0.8869, 0.6683, 0.8514], ["Ga", 0.4351, 0.1114, 0.7846], ["N", 0.39, 0.1441, 0.7445], ["O", 0.003, 0.0024, 0.9601], ["O", 0.0372, 0.2889, 0.8613], ["Ga", 0.3078, 0.7506, 0.8129], ["O", 0.1346, 0.575, 0.8133], ["N", 0.0966, 0.3392, 0.6963], ["O", 0.0421, 0.8632, 0.8034], ["O", 0.5271, 0.0896, 0.8721], ["O", 0.7922, 0.3788, 0.9177], ["N", 0.002, 0.0004, 0.6538], ["Ga", 0.6447, 0.1364, 0.836], ["O", 0.0017, 0.0717, 0.9045], ["Ga", 0.6064, 0.8853, 0.8046], ["O", 0.4784, 0.6777, 0.8831], ["O", 0.5053, 0.997, 0.7381], ["O", 0.4667, 0.8393, 0.839], ["Ga", 0.0917, 0.7144, 0.7251], ["O", 0.2801, 0.2321, 0.7043], ["B", 0.2603, 0.5185, 0.9478], ["Ga", 0.7461, 0.4786, 0.842], ["Ga", 0.7279, 0.2281, 0.8917], ["O", 0.6661, 0.3415, 0.6457], ["O", 0.4908, 0.123, 0.6964], ["O", 0.4981, 0.502, 0.745], ["Ga", 0.5338, 0.5303, 0.8917], ["O", 0.5298, 0.5197, 0.9644], ["O", 0.0621, 0.5458, 0.8719], ["Ga", 0.5646, 0.8972, 0.8786], ["O", 0.8759, 0.2406, 0.7463], ["O", 0.297, 0.1398, 0.8093], ["O", 0.997, 0.5449, 0.7491], ["O", 0.4387, 0.4998, 0.8111], ["B", 0.5685, 0.5848, 0.8268], ["Ga", 0.0776, 0.9702, 0.9245], ["O", 0.0158, 0.0655, 0.7352], ["N", 0.9772, 0.4967, 0.9581], ["O", 0.6551, 0.7858, 0.9633], ["O", 0.4164, 0.5773, 0.6902], ["O", 0.1045, 0.857, 0.7522], ["O", 0.9771, 0.9773, 0.8455], ["O", 0.8344, 0.6744, 0.9653], ["O", 0.1774, 0.8477, 0.6458], ["N", 0.3819, 0.8167, 0.9047], ["B", 0.3434, 0.2132, 0.8922], ["O", 0.0027, 0.4997, 0.6454], ["O", 0.1694, 0.333, 0.643], ["O", 0.966, 0.3099, 0.9221], ["N", 0.3259, 0.6522, 0.9635], ["Ga", 0.3471, 0.8229, 0.9474], ["N", 0.4453, 0.3402, 0.9064], ["O", 0.2971, 0.2046, 0.8624], ["B", 0.6782, 0.4065, 0.7847], ["Ga", 0.243, 0.5175, 0.7125], ["Ga", 0.9052, 0.0834, 0.8669], ["Ga", 0.0119, 0.8219, 0.6698], ["Ga", 0.7749, 0.4925, 0.6741], ["O", 0.2636, 0.7034, 0.7205], ["O", 0.3329, 0.1819, 0.9641], ["Ga", 0.4916, 0.3273, 0.9459], ["Ga", 0.8736, 0.7981, 0.8262], ["Ga", 0.8796, 0.0986, 0.9303], ["O", 0.502, 0.0198, 0.6475], ["O", 0.9593, 0.663, 0.6953], ["N", 0.5775, 0.4951, 0.8506], ["N", 0.746, 0.0535, 0.8951], ["O", 0.3144, 0.158, 0.6467], ["N", 0.0422, 0.7866, 0.9121], ["O", 0.7579, 0.0435, 0.6973], ["O", 0.7483, 0.0292, 0.8357], ["N", 0.2719, 0.5327, 0.915], ["O", 0.5823, 0.7826, 0.7305], ["Ga", 0.8119, 0.9425, 0.6711], ["O", 0.664, 0.8359, 0.646], ["Ga", 0.7848, 0.1554, 0.7818], ["Ga", 0.3364, 0.9527, 0.8866], ["O", 0.6731, 0.7256, 0.8193], ["Ga", 0.0428, 0.7102, 0.876], ["B", 0.1328, 0.8604, 0.7824], ["O", 0.2677, 0.8816, 0.7908], ["Ga", 0.3934, 0.5412, 0.7728], ["N", 0.5891, 0.0765, 0.7969], ["B", 0.4604, 0.0822, 0.7262], ["Ga", 0.6052, 0.6399, 0.7114], ["Ga", 0.4337, 0.8066, 0.7441], ["B", 0.6274, 0.6575, 0.9495], ["O", 0.8122, 0.1393, 0.9632], ["O", 0.832, 0.1809, 0.6467], ["O", 0.9385, 0.3173, 0.801], ["O", 0.5496, 0.3131, 0.7998], ["Ga", 0.8345, 0.3838, 0.7327], ["O", 0.3462, 0.6465, 0.6456], ["O", 0.6416, 0.3272, 0.9644], ["Ga", 0.0534, 0.2535, 0.7344], ["N", 0.7759, 0.324, 0.8522], ["Ga", 0.9842, 0.6709, 0.9457], ["Ga", 0.1696, 0.2071, 0.6701], ["Ga", 0.1057, 0.4164, 0.894], ["B", 0.4148, 0.5819, 0.6592], ["Ga", 0.168, 0.0202, 0.8378], ["O", 0.1972, 0.3828, 0.9618], ["O", 0.6855, 0.3669, 0.756], ["Ga", 0.9662, 0.3522, 0.6708], ["O", 0.2817, 0.0743, 0.906], ["N", 0.2039, 0.4345, 0.7548], ["Ga", 0.4677, 0.3363, 0.7237], ["O", 0.1733, 0.8225, 0.964], ["O", 0.782, 0.5176, 0.8007], ["O", 0.484, 0.5201, 0.6448], ["O", 0.8415, 0.6641, 0.647], ["O", 0.7967, 0.8121, 0.7028], ["B", 0.9043, 0.3905, 0.9351], ["Ga", 0.6712, 0.1507, 0.6767], ["Ga", 0.9811, 0.4064, 0.8392], ["O", 0.655, 0.6504, 0.9204], ["O", 0.2024, 0.8788, 0.8556], ["O", 0.7634, 0.9723, 0.7736], ["Ga", 0.3358, 0.0153, 0.6671]]}, "definitions": "The barrier for holes is the channel's valence edge less the insulator's, and that for electrons is the insulator's conduction edge less the channel's. By our own rule, the glass's valence edge passes over one filled level for every 20 anions, which in oxides usually puts it 0.2 to 0.7 eV under the highest, and with nitrogen can put it further. Its conduction edge passes over up to as many empty levels that are spread over fewer than ten atoms.", "run_times": ["r²SCAN and HSE06 on the channel's crystal (8 atoms): 8 s on 16 vCPUs (Intel Xeon).", "melt, quench and vibrations of the glass with PET-MAD, 6 runs (130 atoms): 2,756 to 4,116 s each on 4 vCPUs (AMD EPYC).", "r²SCAN relaxation of the glass in the DFT code, 6 runs (130 atoms): 317 to 562 s each on 16 vCPUs (Intel Xeon).", "levels of the glass in the DFT code, once with HSE06 and twice with dielectric-dependent PBE0, 6 runs (130 atoms): 560 to 943 s each on 16 vCPUs (Intel Xeon).", "melt and quench of the insulator on the channel with PET-MAD, 10 runs (297 atoms): 691 to 2,737 s each on 16 vCPUs (AMD EPYC, Intel Xeon).", "r²SCAN relaxation of the stack in the DFT code, 10 runs (393 atoms): 170 to 499 s each on 16 vCPUs (Intel Xeon)."]}